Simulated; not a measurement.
{"series": "A free film of monoclinic (P2₁/c) HfO2 with (110) faces, 8 layers of cations thick, at its crystal's own lattice, with n × (O added as a peroxide) on each face of the cell", "what_changes": "the number n", "about": "These values are gathered from the members' own records, and the series may have further members that aren't given here. A pair of members is compared in the methods that have both. The methods disagree on it if two put it in opposite orders, each by more than any stated margin, and it's otherwise too close to tell if one is within that margin. Signs are counted likewise. A percentage is null where the mean size is within the margin. Agreement between methods doesn't show that they're right.", "quantities": [{"quantity": "the mean surface energy of its two faces, against free O2 at 0 K, in J/m²", "methods_and_checks": ["Single points, in VASP unless another code is named, on r²SCAN+rVV10 structures that the learned potential PET-MAD searched, at 0 K with static nuclei. One-shot HSE06 is HSE06's energy and levels on r²SCAN+rVV10's orbitals, without self-consistency. It hasn't been checked against measurements. A search with twice the effort, from another seed, found a lower form, by over 0.02 J/m², in 3 of 34 films with an ending or moved ions that keep their phase. The largest gain was 0.09 J/m², or 8% of their mean surface energy. The records give the forms so found, but a film with no such start may have missed as much."], "members": [{"member": "n = 1", "r²SCAN+rVV10": 1.923, "r²SCAN": 1.74, "PBEsol": 1.563, "LDA": 1.625, "one-shot HSE06": 1.672, "HSE06": 1.665}, {"member": "n = 3", "r²SCAN+rVV10": 2.454, "r²SCAN": 2.37, "PBEsol": 2.053, "LDA": 1.845, "one-shot HSE06": 2.418}], "agreement": {"margin": 0.02, "all methods": {"on_each_member's_sign": {"agree": 2, "disagree": 0}, "on_each_pair's_order": {"agree": 1, "disagree": 0}}, "r²SCAN against r²SCAN+rVV10": {"on_each_member's_sign": {"agree": 2, "disagree": 0}, "on_each_pair's_order": {"agree": 1, "disagree": 0}, "mean_difference": -0.134, "mean_absolute_difference_as_percent_of_the_mean_size": 6.1, "mean_absolute_difference_in_changes_between_members_as_percent_of_their_mean_size": 18.6}, "PBEsol against r²SCAN+rVV10": {"on_each_member's_sign": {"agree": 2, "disagree": 0}, "on_each_pair's_order": {"agree": 1, "disagree": 0}, "mean_difference": -0.381, "mean_absolute_difference_as_percent_of_the_mean_size": 17.4, "mean_absolute_difference_in_changes_between_members_as_percent_of_their_mean_size": 7.7}, "LDA against r²SCAN+rVV10": {"on_each_member's_sign": {"agree": 2, "disagree": 0}, "on_each_pair's_order": {"agree": 1, "disagree": 0}, "mean_difference": -0.454, "mean_absolute_difference_as_percent_of_the_mean_size": 20.7, "mean_absolute_difference_in_changes_between_members_as_percent_of_their_mean_size": 58.6}, "one-shot HSE06 against r²SCAN+rVV10": {"on_each_member's_sign": {"agree": 2, "disagree": 0}, "on_each_pair's_order": {"agree": 1, "disagree": 0}, "mean_difference": -0.144, "mean_absolute_difference_as_percent_of_the_mean_size": 6.6, "mean_absolute_difference_in_changes_between_members_as_percent_of_their_mean_size": 40.5}}}, {"quantity": "the film's energy over the compound's usual crystal, against free O2 at 0 K, in meV per cation", "methods_and_checks": ["Single points, in VASP unless another code is named, on r²SCAN+rVV10 structures that the learned potential PET-MAD searched, at 0 K with static nuclei. One-shot HSE06 is HSE06's energy and levels on r²SCAN+rVV10's orbitals, without self-consistency. It hasn't been checked against measurements. A search with twice the effort, from another seed, found a lower form, by over 0.02 J/m², in 3 of 34 films with an ending or moved ions that keep their phase. The largest gain was 0.09 J/m², or 8% of their mean surface energy. The records give the forms so found, but a film with no such start may have missed as much."], "members": [{"member": "n = 1", "r²SCAN+rVV10": 568.3, "r²SCAN": 514.0, "PBEsol": 461.8, "LDA": 480.1, "one-shot HSE06": 494.0, "HSE06": 491.9}, {"member": "n = 3", "r²SCAN+rVV10": 725.1, "r²SCAN": 700.3, "PBEsol": 606.7, "LDA": 545.2, "one-shot HSE06": 714.4}], "agreement": {"margin": 3.0, "all methods": {"on_each_member's_sign": {"agree": 2, "disagree": 0}, "on_each_pair's_order": {"agree": 1, "disagree": 0}}, "r²SCAN against r²SCAN+rVV10": {"on_each_member's_sign": {"agree": 2, "disagree": 0}, "on_each_pair's_order": {"agree": 1, "disagree": 0}, "mean_difference": -39.6, "mean_absolute_difference_as_percent_of_the_mean_size": 6.1, "mean_absolute_difference_in_changes_between_members_as_percent_of_their_mean_size": 18.8}, "PBEsol against r²SCAN+rVV10": {"on_each_member's_sign": {"agree": 2, "disagree": 0}, "on_each_pair's_order": {"agree": 1, "disagree": 0}, "mean_difference": -112.0, "mean_absolute_difference_as_percent_of_the_mean_size": 17.4, "mean_absolute_difference_in_changes_between_members_as_percent_of_their_mean_size": 7.6}, "LDA against r²SCAN+rVV10": {"on_each_member's_sign": {"agree": 2, "disagree": 0}, "on_each_pair's_order": {"agree": 1, "disagree": 0}, "mean_difference": -134.0, "mean_absolute_difference_as_percent_of_the_mean_size": 20.7, "mean_absolute_difference_in_changes_between_members_as_percent_of_their_mean_size": 58.5}, "one-shot HSE06 against r²SCAN+rVV10": {"on_each_member's_sign": {"agree": 2, "disagree": 0}, "on_each_pair's_order": {"agree": 1, "disagree": 0}, "mean_difference": -42.5, "mean_absolute_difference_as_percent_of_the_mean_size": 6.6, "mean_absolute_difference_in_changes_between_members_as_percent_of_their_mean_size": 40.6}}}, {"quantity": "the film's gap, in eV", "methods_and_checks": ["Single points, in VASP unless another code is named, on r²SCAN+rVV10 structures that the learned potential PET-MAD searched, at 0 K with static nuclei. One-shot HSE06 is HSE06's energy and levels on r²SCAN+rVV10's orbitals, without self-consistency. The crystals' ionisation energies in HSE06, one-shot or self-consistent, against 9 from photoemission on oxides and GaN: 7% off on average (our mark is 10%), and 3 are too large in size; the changes between them are 71% off (mark 50%), and 24 of 27 go the right way. This missed our marks. A search with twice the effort, from another seed, found a lower form, by over 0.02 J/m², in 3 of 34 films with an ending or moved ions that keep their phase. The largest gain was 0.09 J/m², or 8% of their mean surface energy. The records give the forms so found, but a film with no such start may have missed as much. One-shot gaps are wider than self-consistent ones by 10% in TiO2, 32% in CeO2, and within 5% of them in our other compounds that had both."], "members": [{"member": "n = 1", "r²SCAN+rVV10": 4.09, "one-shot HSE06": 5.52, "HSE06": 5.38}, {"member": "n = 3", "r²SCAN+rVV10": 3.65, "one-shot HSE06": 5.13}], "agreement": {"margin": 0.05, "all methods": {"on_each_member's_sign": {"agree": 2, "disagree": 0}, "on_each_pair's_order": {"agree": 1, "disagree": 0}}, "one-shot HSE06 against r²SCAN+rVV10": {"on_each_member's_sign": {"agree": 2, "disagree": 0}, "on_each_pair's_order": {"agree": 1, "disagree": 0}, "mean_difference": 1.45, "mean_absolute_difference_as_percent_of_the_mean_size": 37.6, "mean_absolute_difference_in_changes_between_members_as_percent_of_their_mean_size": 11.4}}}, {"quantity": "the crystal's ionisation energy through the film's faces, as their mean, in eV", "methods_and_checks": ["Single points, in VASP unless another code is named, on r²SCAN+rVV10 structures that the learned potential PET-MAD searched, at 0 K with static nuclei. One-shot HSE06 is HSE06's energy and levels on r²SCAN+rVV10's orbitals, without self-consistency. The crystals' ionisation energies in HSE06, one-shot or self-consistent, against 9 from photoemission on oxides and GaN: 7% off on average (our mark is 10%), and 3 are too large in size; the changes between them are 71% off (mark 50%), and 24 of 27 go the right way. This missed our marks. A search with twice the effort, from another seed, found a lower form, by over 0.02 J/m², in 3 of 34 films with an ending or moved ions that keep their phase. The largest gain was 0.09 J/m², or 8% of their mean surface energy. The records give the forms so found, but a film with no such start may have missed as much. One-shot gaps are wider than self-consistent ones by 10% in TiO2, 32% in CeO2, and within 5% of them in our other compounds that had both."], "members": [{"member": "n = 1", "r²SCAN+rVV10": 6.62, "one-shot HSE06": 7.36, "HSE06": 7.31}, {"member": "n = 3", "r²SCAN+rVV10": 7.99, "one-shot HSE06": 8.72}], "agreement": {"margin": 0.05, "all methods": {"on_each_member's_sign": {"agree": 2, "disagree": 0}, "on_each_pair's_order": {"agree": 1, "disagree": 0}}, "one-shot HSE06 against r²SCAN+rVV10": {"on_each_member's_sign": {"agree": 2, "disagree": 0}, "on_each_pair's_order": {"agree": 1, "disagree": 0}, "mean_difference": 0.735, "mean_absolute_difference_as_percent_of_the_mean_size": 10.1, "mean_absolute_difference_in_changes_between_members_as_percent_of_their_mean_size": 0.7}}}, {"quantity": "the energy of the change from the bare film, against free O2 at 0 K, in eV for each (O added as a peroxide)", "methods_and_checks": ["Single points, in VASP unless another code is named, on r²SCAN+rVV10 structures that the learned potential PET-MAD searched, at 0 K with static nuclei. One-shot HSE06 is HSE06's energy and levels on r²SCAN+rVV10's orbitals, without self-consistency. It hasn't been checked against measurements. A search with twice the effort, from another seed, found a lower form, by over 0.02 J/m², in 3 of 34 films with an ending or moved ions that keep their phase. The largest gain was 0.09 J/m², or 8% of their mean surface energy. The records give the forms so found, but a film with no such start may have missed as much."], "members": [{"member": "n = 1", "r²SCAN+rVV10": 0.054, "r²SCAN": 0.182, "PBEsol": 0.078, "LDA": -0.223, "one-shot HSE06": 0.37, "HSE06": 0.366}, {"member": "n = 3", "r²SCAN+rVV10": 0.436, "r²SCAN": 0.557, "PBEsol": 0.412, "LDA": 0.099, "one-shot HSE06": 0.711}], "agreement": {"margin": 0.03, "all methods": {"on_each_member's_sign": {"agree": 1, "disagree": 1}, "on_each_pair's_order": {"agree": 1, "disagree": 0}}, "r²SCAN against r²SCAN+rVV10": {"on_each_member's_sign": {"agree": 2, "disagree": 0}, "on_each_pair's_order": {"agree": 1, "disagree": 0}, "mean_difference": 0.125, "mean_absolute_difference_as_percent_of_the_mean_size": 50.8, "mean_absolute_difference_in_changes_between_members_as_percent_of_their_mean_size": 1.8}, "PBEsol against r²SCAN+rVV10": {"on_each_member's_sign": {"agree": 2, "disagree": 0}, "on_each_pair's_order": {"agree": 1, "disagree": 0}, "mean_difference": 0.0, "mean_absolute_difference_as_percent_of_the_mean_size": 9.8, "mean_absolute_difference_in_changes_between_members_as_percent_of_their_mean_size": 12.6}, "LDA against r²SCAN+rVV10": {"on_each_member's_sign": {"agree": 1, "disagree": 1}, "on_each_pair's_order": {"agree": 1, "disagree": 0}, "mean_difference": -0.307, "mean_absolute_difference_as_percent_of_the_mean_size": 125.3, "mean_absolute_difference_in_changes_between_members_as_percent_of_their_mean_size": 15.7}, "one-shot HSE06 against r²SCAN+rVV10": {"on_each_member's_sign": {"agree": 2, "disagree": 0}, "on_each_pair's_order": {"agree": 1, "disagree": 0}, "mean_difference": 0.295, "mean_absolute_difference_as_percent_of_the_mean_size": 120.6, "mean_absolute_difference_in_changes_between_members_as_percent_of_their_mean_size": 10.7}}}, {"quantity": "the mean surface stress, in N/m", "methods_and_checks": ["Single points, in VASP unless another code is named, on r²SCAN+rVV10 structures that the learned potential PET-MAD searched, at 0 K with static nuclei. One-shot HSE06 is HSE06's energy and levels on r²SCAN+rVV10's orbitals, without self-consistency. It hasn't been checked against measurements. A search with twice the effort, from another seed, found a lower form, by over 0.02 J/m², in 3 of 34 films with an ending or moved ions that keep their phase. The largest gain was 0.09 J/m², or 8% of their mean surface energy. The records give the forms so found, but a film with no such start may have missed as much."], "members": [{"member": "n = 1", "r²SCAN+rVV10": 0.88}, {"member": "n = 3", "r²SCAN+rVV10": -2.47}]}]}